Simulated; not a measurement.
{"formula": "BiNi2ScO6", "space_group": "R3", "property": "lattice thermal conductivity", "of": {"temperature_K": 300}, "method": {"name": "the phonons' Boltzmann equation with three-phonon, four-phonon and isotope scattering but none by spins, and wave-like tunnelling between branches, on forces from r²SCAN+U", "program": "The DFT code, phono3py 4.13 and FourPhonon 1.3, with our own scripts for the force constants", "known_error": "In our test of r²SCAN near 300 K on 44 crystals that are bonded in three dimensions, it lay typically 13% above single crystals' measured values and 50% above polycrystals', and one in ten was off by a factor of 2. None of those was a metal or a magnet, or held hydrogen."}, "notes": ["The conductivity is a mean over directions, for the perfect lattice as it is at 0 K, whether or not that survives to this temperature.", "The force constants were fitted to the forces in 142 randomly displaced supercells, with Born charges found by perturbation theory with PBEsol+U, on the crystal as relaxed in that, with a U of 6.2 eV on Ni.", "The forces are those of the ferrimagnetic state that was calculated, at 0 K. Heat that the spins carry is left out, and so is their scattering of phonons. That scattering would lower the lattice's part, above all where the spins are disordered. In our test at 300 K, MnF₂, MnO and MnTe, and NiO and Fe₂O₃ with a U, came out at 0.7 to 1.4 times their measured conductivities, but Cr₂O₃ at 3.4 times.", "The strongest bonds set the cubic forces' share, which says little of a loosely held atom.", "The carriers' medians are weighted by the heat that each mode carries, and that of the free path needn't be the product of the other two. These medians follow whichever modes still carry the heat, so more scattering can raise them.", "Branches are counted from the lowest at each wavevector.", "The phonons' mesh has 1,089 wavevectors, and a listed mode's share of the heat is that of all its equivalent wavevectors together. The modes nearest Γ also stand for the longer waves that the mesh misses, so their shares, and those of the lowest frequencies, depend on the mesh.", "Tunnelling between branches is in the conductivity, and is left out of the shares of the heat and of the medians.", "The crystal is taken as perfectly ordered, and any mixing of its elements on one kind of site, as in a solid solution, would usually lower the conductivity, and greatly if their masses differ widely.", "An element's sites are numbered in the order in which the structure lists them.", "The heat capacity and the diffusivity too are the vibrations' alone.", "Wavevectors q are in the reciprocal axes of the conventional cell.", "The vibrations are calculated without spin–orbit coupling, which can shift them with such heavy atoms.", "The remaining notes are on the crystal's structure and ground state.", "In our tests on oxides of divalent Mn or Ni, the gap in r²SCAN with a U was mostly too narrow, by up to 1.8 eV.", "r²SCAN+U can choose the wrong magnetic order, or give one to a crystal that really has none."], "values": {"conductivity_W_per_m_K": 11, "conductivity_by_axis_W_per_m_K": {"a": 11, "b": 11, "c": 11}, "isotopically_pure_conductivity_W_per_m_K": 11, "conductivity_in_100_nm_grains_W_per_m_K": 5.1, "conductivity_by_axis_within_one_100_nm_grain_W_per_m_K": {"a": 5.0, "b": 5.0, "c": 5.2}, "frequency_below_which_heat_is_carried_in_100_nm_grains_cm-1": {"50%": 79, "90%": 208}, "percent_of_heat_by_the_lowest_three_branches_in_100_nm_grains": 85, "lattice_thermal_diffusivity_mm2_per_s": 3.8, "isochoric_heat_capacity_MJ_per_m3_K": 2.87, "heat_carriers": {"median_free_path_nm": 110, "median_speed_km_per_s": 3.1, "median_lifetime_ps": 30, "percent_of_heat_capacity_that_carries_half_the_heat": 0.43}, "frequency_below_which_heat_is_carried_cm-1": {"50%": 55, "90%": 106}, "percent_of_heat_by_frequency_cm-1": {"0 to 25": 9, "25 to 50": 39, "50 to 75": 21, "75 to 100": 18, "100 to 125": 5, "125 to 150": 0, "150 to 175": 1, "175 to 200": 1, "200 to 225": 2, "over 225": 4}, "percent_of_heat_by_branch": {"1": 40, "2": 24, "3": 29, "4": 0, "5": 1, "6": 1, "7 to 30": 6}, "modes_that_carry_the_most_heat": [{"branch": 3, "at": "q = (1/11, 0, 0)", "equivalent_wavevectors": 6, "frequency_cm-1": 43, "speed_km_per_s": 6.3, "lifetime_ps": 72, "percent_of_heat": 8.7}, {"branch": 1, "at": "q = (1/11, 0, 0)", "equivalent_wavevectors": 6, "frequency_cm-1": 22, "speed_km_per_s": 3.3, "lifetime_ps": 180, "percent_of_heat": 5.9}, {"branch": 1, "at": "q = (1/11, 0, 1/3)", "equivalent_wavevectors": 6, "frequency_cm-1": 32, "speed_km_per_s": 3.1, "lifetime_ps": 180, "percent_of_heat": 5.1}, {"branch": 1, "at": "q = (0, 1/11, 1/3)", "equivalent_wavevectors": 6, "frequency_cm-1": 33, "speed_km_per_s": 3.1, "lifetime_ps": 160, "percent_of_heat": 4.8}, {"branch": 3, "at": "q = (0, 0, 1/3)", "equivalent_wavevectors": 2, "frequency_cm-1": 45, "speed_km_per_s": 5.6, "lifetime_ps": 100, "percent_of_heat": 4.6}, {"branch": 2, "at": "q = (1/11, 0, 0)", "equivalent_wavevectors": 6, "frequency_cm-1": 24, "speed_km_per_s": 3.5, "lifetime_ps": 78, "percent_of_heat": 2.9}, {"branch": 3, "at": "q = (1/11, 0, 1/3)", "equivalent_wavevectors": 6, "frequency_cm-1": 62, "speed_km_per_s": 5.7, "lifetime_ps": 23, "percent_of_heat": 2.3}, {"branch": 3, "at": "q = (1/11, 1/11, 0)", "equivalent_wavevectors": 6, "frequency_cm-1": 72, "speed_km_per_s": 5.8, "lifetime_ps": 26, "percent_of_heat": 2.2}], "heat_capacity_weighted_anharmonic_linewidth_percent_of_frequency": 1.4, "cubic_forces_at_classical_thermal_displacements_percent_of_harmonic": 16, "four_phonon_percent_of_heat_carrying_phonons_scattering": 3, "tunnelling_percent_of_conductivity": 2}, "structure": {"cell": {"a": 5.264, "c": 14.206}, "sites": [["Bi", "3a", 0, 0, 0], ["Ni", "3a", 0, 0, 0.2038], ["Ni", "3a", 0, 0, 0.7028], ["Sc", "3a", 0, 0, 0.4963], ["O", "9b", 0.0357, 0.6751, 0.7697], ["O", "9b", 0.0375, 0.3615, 0.2703]], "relaxed_in": "r²SCAN+U (U = 2.4 eV on Ni)", "starting_structure": "a calculated one from the Alexandria database"}, "ground_state": {"method": "r²SCAN+U", "program": "dft", "energy_above_hull_meV_per_atom": 7, "magnetic_order": "ferrimagnetic"}, "notes_on_the_results": {"notes": ["The conductivity would be 3% higher without four-phonon scattering, and unchanged in the relaxation-time approximation.", "Our own correction for the longest sound waves, which phono3py's mesh samples poorly, gives 17% of the conductivity.", "The grains' walls are taken to scatter every phonon. The conductivity in grains includes 0.20 W/(m K) of tunnelling, which was calculated again with the walls' scattering added to the modes' widths. The values by axis within one grain include tunnelling.", "By the fitted force constants, the lowest optical mode at Γ is 158 cm⁻¹, moving the atoms mostly along c, with 53% of its kinetic energy on Ni (51% on Ni2) and 33% on Bi; and the lowest mode of the waves that double the cell, at q = (0, 1/2, 1), is 93 cm⁻¹, with 69% of its kinetic energy on Bi, 14% on Ni and 11% on O. A mode can be low because its atoms are heavy, so these shares needn't show which atom is held most loosely.", "A separate calculation of its harmonic spectrum, by frozen waves, found no imaginary mode at its own wavevectors.", "The remaining notes are on the crystal's structure and ground state.", "Its opposed Ni moments are equal, as in an antiferromagnet, and it counts as ferrimagnetic only because no symmetry relates their sites."]}, "run_times": {"this_property": ["Drawing of randomly displaced supercells: 2 s on 4 vCPUs (AMD EPYC).", "r²SCAN+U single point, 146 runs (spin-polarised): from 11 s (40 atoms, 12 k-points) to 35 s (50 atoms, 16 k-points) on 16 vCPUs, summing to 47 min.", "PBEsol+U single point, 2 runs (10 atoms, spin-polarised): 9 s (98 k-points) and 22 s (7×7×7 k-mesh) on 4 vCPUs (AMD EPYC).", "PBEsol+U relaxation (10 atoms, 98 k-points, spin-polarised, 5 steps): 14 s on 4 vCPUs (AMD EPYC).", "PBEsol+U single point with band energies (10 atoms, 7×7×7 k-mesh, bands at 92 k-points, spin-polarised): 14 s on 16 vCPUs (AMD EPYC).", "PBEsol+U single point with band energies (10 atoms, 7×7×7 k-mesh, bands at 18 k-points, spin-polarised): 18 s on 4 vCPUs (AMD EPYC).", "PBEsol+U DFPT permittivity and Born charges with their ground state (10 atoms, 6×6×6 k-mesh, further k-points of its own for the field's response, spin-polarised): 41 s on 16 vCPUs (AMD EPYC).", "phono3py and FourPhonon, phonon Boltzmann transport with three-phonon scattering and randomly sampled four-phonon processes, after a fit of force constants to given forces (10 atoms, 1,089 three-phonon q-points): 4.5 min on 16 vCPUs (AMD EPYC).", "Together these used 14 vCPU-hours."]}}